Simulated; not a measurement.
{"formula": "TaCl5", "space_group": "C2/m", "property": "relaxed structure and ground state", "method": {"name": "PBE0", "program": "dft", "in_general": "The crystal is relaxed with density functional theory in a plane-wave PAW code, using PBE0, a hybrid functional with a quarter of exact exchange, with spin. DFT starts from a learned potential's guess (PET-MAD or PET-OMat) where that lies near the starting structure, and from the starting structure too where the guess goes far. A few collinear magnetic orders are tried wherever a moment survives, and the relaxation keeps the starting symmetry unless such an order lowers it. All this is at 0 K, for perfectly ordered crystals, without zero-point energy, spin–orbit coupling, a Hubbard U or long-range dispersion forces. Here r²SCAN relaxes each crystal first and searches its magnetic orders. PBE0 then relaxes it again on a coarser k-mesh, and its energy is corrected to the usual mesh by the change that r²SCAN shows between the two. In HSE06, where we tested it, that leaves an error of about 2 meV per atom in an insulator, and up to 20 in a metal. Where both functionals give a crystal no moments and a gap of over 0.15 eV, and r²SCAN shows that the coarser mesh displaces its structure, that is corrected in the same way.", "caveats": ["Here k is in the reciprocal axes of the conventional cell. PBE0 is meant for wide gaps. In our tests, those that it put under 5 eV were 0.5 eV too wide on average, though ZnO's and AgCl's were a little too narrow."]}, "caution": "Some of these results are doubtful; see the notes after them.", "structure": {"cell": {"a": 20.406, "b": 18.964, "c": 6.598, "beta": 91.17}, "sites": [["Ta", "4g", 0, 0.1048, 0], ["Ta", "8j", 0.1665, 0.3952, 0.4558], ["Cl", "4i", 0.0461, 0, 0.1995], ["Cl", "4i", 0.2872, 0, 0.7375], ["Cl", "4i", 0.3798, 0, 0.3512], ["Cl", "8j", 0.0505, 0.1797, 0.2188], ["Cl", "8j", 0.0758, 0.4066, 0.245], ["Cl", "8j", 0.091, 0.0933, 0.8017], ["Cl", "8j", 0.1158, 0.3203, 0.6678], ["Cl", "8j", 0.2173, 0.3203, 0.2439], ["Cl", "8j", 0.2427, 0.0933, 0.3335]], "relaxed_in": "PBE0", "starting_structure": "a measured one from the Crystallography Open Database", "before_relaxation": {"space_group": "C2/m", "cell": {"a": 18.278, "b": 17.766, "c": 5.85, "beta": 90.62}, "sites": [["Ta", "4g", 0, 0.1106, 0], ["Ta", "8j", 0.1667, 0.3893, 0.4772], ["Cl", "4i", 0.052, 0, 0.225], ["Cl", "4i", 0.2806, 0, 0.7446], ["Cl", "4i", 0.3858, 0, 0.3014], ["Cl", "8j", 0.056, 0.1915, 0.2408], ["Cl", "8j", 0.0651, 0.4019, 0.244], ["Cl", "8j", 0.1021, 0.0974, 0.7735], ["Cl", "8j", 0.1109, 0.3089, 0.7155], ["Cl", "8j", 0.2226, 0.3087, 0.2389], ["Cl", "8j", 0.2316, 0.0976, 0.2893]]}}, "values": {"volume_Å3_per_atom": 35.46, "density_g_per_cm3": 2.8, "formation_energy_eV_per_atom": -1.479, "band_gap_eV": 4.92, "least_direct_gap_eV": 4.92, "magnetic_order": "none"}, "measured": ["Measured at 193 K: a = 18.278 Å, b = 17.766 Å, c = 5.850 Å and β = 90.62° (Rabe and Müller, Zeitschrift für Kristallographie - New Crystal Structures 215, 1, 2000; COD 8101222). The relaxed volume is 34.4% larger. In the measured cell, the relaxed fractional coordinates put the farthest atom 0.36 Å from its measured place."], "notes_on_the_results": {"notes": ["Relaxed TaCl₅: space group C2/m, 36 atoms in the primitive cell, 35.46 Å³ per atom, 2.80 g/cm³", "Neighbours: Ta1 and Ta2 have 6 Cl at 2.26 to 2.55 Å [TaCl₆ octahedron, uneven bonds, angles 78 to 102°]. Cl1, Cl2 and Cl3 have 2 Ta at 2.55 Å (102° apart). Cl4, Cl5, Cl6, Cl7, Cl8 and Cl9 have 1 Ta at 2.26 to 2.30 Å. The shortest Ta–Ta distance is 3.98 Å.", "The strongest bonds, judged by their lengths, form separate Ta₂Cl₁₀ groups, and the shortest contact between those is Cl–Cl at 4.18 Å.", "Formation energy: −1.479 eV per atom, from bcc Ta (space group Im-3m) and Cl₂ molecules.", "Magnetism: no moments.", "r²SCAN had relaxed the crystal to 28.70 Å³ per atom.", "Band gap (PBE0): 4.92 eV, direct, at Γ. The conduction bands are as low at the zone-boundary point k = (1, 0, 0), to within 0.01 eV. On this structure r²SCAN's gap is 3.25 eV, and direct. Here k is in the reciprocal axes of the conventional cell. PBE0 is meant for wide gaps. In our tests, those that it put under 5 eV were 0.5 eV too wide on average, though ZnO's and AgCl's were a little too narrow."], "on_the_method": {"caveats": ["Its layers, chains or molecules are all but unbound in this functional, so its volume probably depends on where the relaxation stopped."]}}, "run_times": {"this_calculation": ["The learned potential PET-MAD, first guess at the structure, which DFT may not use (36 atoms): 17 s on 4 vCPUs (AMD EPYC).", "r²SCAN single point, 2 runs (36 atoms): 11 s (12 k-points, spin-polarised) and 12 s (40 k-points) on 16 vCPUs (AMD EPYC).", "r²SCAN single point (36 atoms, 3 k-points): 9 s on 4 vCPUs (AMD EPYC).", "r²SCAN relaxation, 2 runs (36 atoms): 15 s (40 k-points, 2 steps) and 24 s (12 k-points, 7 steps) on 16 vCPUs (AMD EPYC).", "PBE0 relaxation, 2 runs (36 atoms): 33 s (3 k-points, 2 steps) and 2.5 min (4 k-points, 11 steps) on 16 vCPUs (AMD EPYC).", "r²SCAN single point with band energies, 2 runs (36 atoms, 8 k-points): 12 s (bands at 20 k-points) and 16 s (bands at 32 k-points) on 16 vCPUs (AMD EPYC).", "PBE0 single point with band energies (36 atoms, 4 k-points, bands at 2 k-points): 56 s on 32 vCPUs (AMD EPYC).", "Together these used 1.7 vCPU-hours."]}}